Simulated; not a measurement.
{"formula": "NbVCSe2", "space_group": "P3m1", "property": "optical response and colour of a metal", "method": {"name": "r²SCAN+rVV10", "program": "dft", "known_error": "In our tests on 21 metals, its reflectance near 633 nm missed the measured one by 4 percentage points in the median, but by 19 to 28 in copper, TiN and AuAl₂, and in an earlier test by 38 in VN."}, "notes": ["The spectrum is that of independent particles, without local fields or spin–orbit coupling. The free electrons' damping isn't calculated, but taken as 0.1 eV. The transitions between bands are smeared by 0.1 eV, and their lifetimes, which would smooth peaks and dips, are left out.", "A reflectance is a flat surface's at normal incidence, and the colour is that of its mirror reflection in daylight. They and ε are means over polarisations. The film is free-standing and has that mean ε, and the sunlight is AM1.5G. The sphere is far smaller than the wavelength, and a value for a range is a mean over photon energy. The dip is the lowest clear local minimum from 390 to 750 nm, and its place is only rough.", "Local fields would change ε most for light polarised perpendicular to its layers.", "The lowest plasmon is taken as the first energy at which ε₁ rises through zero with an ε₂ under 2, or under 5 if that zero is sharp. The strongest peak of energy loss can lie far higher. Over 8 eV ε₁ often grazes zero, so the plasmon can be many eV wide, and another zero could have counted. Its energy hasn't been tested against measurement."], "values": {"unscreened_plasma_energy_of_free_electrons_eV": 2.4, "least_unscreened_plasma_energy_over_polarisations_eV": 0.66, "polarisation_of_plasmon_and_onset": "across c", "lowest_plasmon_eV": 8.39, "interband_onset_eV": null, "reflectance_percent": {"450 nm": 44, "550 nm": 42, "633 nm": 46, "650 nm": 46}, "permittivity_at_633_nm": {"ε1": 9.4, "ε2": 16}, "dip_in_reflectance": {"wavelength_nm": 400, "reflectance_percent": 42}, "interband_ε2": {"0.5 eV": 42, "0.75 eV": 27, "1 eV": 25, "1.25 eV": 16, "1.5 eV": 9.7, "2 eV": 16, "3 eV": 14, "5 eV": 9.4}, "colour_CIELAB": {"L*": 72, "a*": 2, "b*": -1, "C*": 2}, "sunlight_absorbed_by_an_opaque_piece_percent": 52, "daylight_through_a_10_nm_film_percent": 29, "width_of_hyperbolic_range_eV": 0.0, "absorption_of_a_small_sphere_in_water_um2_per_um3": {"400 to 700 nm": 12, "700 to 1350 nm": 5.0}, "mean_interband_ε2_from_800_to_2500_nm": 22}, "structure": {"cell": {"a": 3.226, "c": 8.951}, "sites": [["Nb", "1a", 0, 0, 0], ["V", "1b", "1/3", "2/3", 0.2473], ["C", "1c", "2/3", "1/3", 0.1349], ["Se", "1a", 0, 0, 0.4348], ["Se", "1b", "1/3", "2/3", 0.7963]], "relaxed_in": "r²SCAN+rVV10", "starting_structure": "a calculated one from the Open Quantum Materials Database"}, "ground_state": {"method": "r²SCAN+rVV10", "program": "dft", "energy_above_hull_meV_per_atom": 95, "magnetic_order": "none"}, "notes_on_the_results": {"notes": ["The free electrons' plasma energy is 2.40 eV (2.9 across c and 0.7 along c). The plasmon is given for light polarised across c, where the crystal conducts best. That polarisation's ε₁ first rises through zero at 0.35 eV, but with an ε₂ of 80 that is too damped to count as a plasmon. The lowest zero that is sharp, or has little loss, is the plasmon at 8.39 eV.", "Up to 8 eV, the mean ε₂ of the transitions between bands has local peaks of 45 at 0.4 eV and 17 at 1.8 eV. For light polarised across c, the ε₂ of the transitions between bands is already over 1 at 0.3 eV, the lowest energy that is looked at, so no onset is given. A clear window, in which it stays under 1 just above the plasmon, is looked for only where the plasmon lies under 5 eV.", "At 633 nm, depending on the polarisation, it reflects 44% across c and 50% along c, a contrast of 6 points.", "Between 0.5 and 5 eV, a small sphere of it in water absorbs with its most prominent peak at 1.46 eV, where its cross-section for each volume is 8.0 μm² per μm³ and ε is 0.30 + 12i for the polarisation that absorbs most. By 5 eV that cross-section has risen further, to 49. The sphere's plasmon needs ε₁ near −3.5 and a small ε₂.", "From 4.53 eV to 6.71 eV, ε₁ is negative for one polarisation and positive for another, and that is the widest of several such stretches. But to count as hyperbolic it has to be larger in size than ε₂ in both, and no such range is 0.05 eV wide. Within that stretch it comes nearest at 5.76 eV, where ε is −2.3 + 5.8i across c and 3.0 + 7.9i along c."]}, "run_times": {"this_property": ["r²SCAN+rVV10 single point with independent-particle optics (5 atoms, 960 k-points, 67 bands, k·p interpolation between the k-points): 52 s on 4 vCPUs (AMD EPYC)."]}}